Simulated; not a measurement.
{"formula": "Dy2O3", "space_group": "Ia-3", "property": "a dopant's or impurity's charge states, levels and formation energy", "of": {"defect": "H on O's site"}, "series": ["Guests on O's site in Dy2O3 (Ia-3)", "H on O's site in different crystals"], "results": {"r²SCAN": {"method": {"name": "r²SCAN supercell at one k-point, searched from several starting structures in PBEsol, corrected for its size, and set against HSE06's band edges, with the energies of the states that are stable or nearly so from a larger supercell of 160 atoms", "program": "VASP 6.6.1 for the supercells and the alignment of the band edges, and our DFT code for the host's permittivities, gap in HSE06 and competing phases, with our own scripts for the search, the relaxations and the size correction", "known_error": "As it's run here, 16 levels of single donors were 0.12 eV from measured ones on average, or 39% of their mean depth. It gave no value for 4 more, which may be the harder ones. The tests of the method as it's run here weren't blind: the calculation, and our rules for which values count, were refined after results on those cases had been seen, though nothing was fitted to them. With earlier builds and no larger supercell, a blind test missed our pass mark on 20 donors, whose depths were 0.15 eV from measured ones on average (75% of the mean depth). Formation energies were checked only for 8 interstitial 3d metals in Si, and were 0.43 eV (16%) from measured ones on average, and mostly too low.", "formation_energies": "They are VASP's, all lowered by 0.15 eV, which is our DFT code's difference from it on single points at a charge of +1, each with its own elements. That is because VASP's PAW files here are lighter. For these runs in our DFT code, VASP's structures were stretched evenly by 0.67% in length, to its own lattice for this crystal."}, "values": {"host_band_gap_in_HSE06_eV": 5.45, "stable_charges": null, "transition_levels": [{"charges": "+1/0", "above_valence_band_eV": null, "below_conduction_band_eV": null}, {"charges": "0/-1", "above_valence_band_eV": null, "below_conduction_band_eV": null}], "formation_energy_with_fermi_level_at_valence_band_top_eV": {"+1": -3.88, "0": null, "-1": 5.92}, "formation_energy_with_fermi_level_in_mid_gap_eV": -1.15, "growth_for_these_energies": {"favours_the_defect": "most", "chemical_potentials_from_elements_at_0_K_eV": {"H": -1.18, "O": -6.32}, "in_equilibrium_with": ["elemental Dy", "solid DyH₂ from the Materials Project"]}, "unpaired_electrons": {"+1": 0, "0": 1, "-1": 0}}, "bader_charges": {"method": "Bader's partition of r²SCAN's density in our DFT code, on VASP's structures and spins, in units of e. They are usually much smaller than formal charges. For these runs in our DFT code, VASP's structures were stretched evenly by 0.67% in length, to its own lattice for this crystal.", "doubt": "For this defect, or for many in silicon, our DFT code warned of the partition, or left some electrons in basins without a nucleus. So all these charges may be far off.", "by_the_cell's_charge": {"+1": {"guest": -0.71, "atom_that_it_replaces": -1.44, "nearest_neighbours": [{"element": "Dy", "count": 4, "mean_charge": 2.13, "in_the_perfect_crystal": 2.16}, {"element": "O", "count": 2, "mean_charge": -1.44, "in_the_perfect_crystal": -1.44}]}, "−1": {"guest": -0.69, "atom_that_it_replaces": -1.44, "nearest_neighbours": [{"element": "Dy", "count": 4, "mean_charge": 2.04, "in_the_perfect_crystal": 2.16}, {"element": "O", "count": 5, "mean_charge": -1.43, "in_the_perfect_crystal": -1.44}]}}}, "second_code": {"method": "Our DFT code repeated the stable states in r²SCAN as single points on VASP's structures and spins, with its own PAW files and its own energies of the elements. It then searched each for a lower electronic state, with the spin free and the atoms held. The structures, the band edges, any change in a larger supercell and any hydrogen-like estimate are taken from the first calculation, so those aren't checked. For these runs in our DFT code, VASP's structures were stretched evenly by 0.67% in length, to its own lattice for this crystal. For a localised carrier only the closed shell at its structure was repeated, since its energy is taken from that.", "formation_energy_from_the_elements_in_mid_gap": {"VASP_eV": 4.14, "dft_eV": 3.99, "difference_as_percent": -3.7}, "search_by_charge": {"+1": "It found no state more than 0.05 eV lower.", "−1": "It found no state more than 0.05 eV lower."}}}, "HSE06": {"method": {"name": "HSE06 supercell at one k-point, with the atoms relaxed from where r²SCAN left them after a search in PBEsol, and corrected for its size, with r²SCAN's changes of energy in a larger supercell of 160 atoms", "program": "Our DFT code, after the semilocal runs in VASP 6.6.1, with our own scripts for the search, the relaxations and the size correction", "known_error": "As it's run here, 19 levels of single donors were 0.10 eV from measured ones on average, or 32% of their mean depth. It gave no value for 1 more, which may be the harder ones. The tests of the method as it's run here weren't blind: the calculation, and our rules for which values count, were refined after results on those cases had been seen, though nothing was fitted to them. With an earlier build of VASP, no larger supercell and the atoms held, a blind test missed our pass mark on 20 donors, whose depths were 0.13 eV from measured ones on average (59% of the mean depth)."}, "values": {"host_band_gap_eV": 5.46, "stable_charges": [1, -1], "further_charges_may_be_stable": true, "transition_levels": [{"charges": "+1/-1", "above_valence_band_eV": 4.83, "below_conduction_band_eV": 0.64}]}}, "DD-RSH-CAM": {"method": {"name": "DD-RSH-CAM supercell at one k-point, with the atoms relaxed from where r²SCAN left them after a search in PBEsol, and corrected for its size, with r²SCAN's changes of energy in a larger supercell of 160 atoms", "program": "Our DFT code, after the semilocal runs in VASP 6.6.1, with our own scripts for the search, the relaxations and the size correction", "known_error": "As it's run here, 20 levels of single donors were 0.15 eV from measured ones on average, or 50% of their mean depth, and mostly too deep. The tests of the method as it's run here weren't blind: the calculation, and our rules for which values count, were refined after results on those cases had been seen, though nothing was fitted to them. With an earlier build of VASP, no larger supercell and the atoms held, a blind test missed our pass mark on 17 donors, whose depths were 0.19 eV from measured ones on average (79% of the mean depth)."}, "values": {"host_band_gap_eV": 6.73, "stable_charges": [1, -1], "further_charges_may_be_stable": true, "transition_levels": [{"charges": "+1/-1", "above_valence_band_eV": 5.75, "below_conduction_band_eV": 0.98}]}}}, "agreement": "The functionals HSE06 and DD-RSH-CAM agree that this defect can turn positive (a donor level) or negative (an acceptor level), and that it is stable at a charge of +1 and −1. A level counts here however deep it is, and needn't dope the crystal. Further charges may be stable in each. The defect has no settled list of charges in r²SCAN. The one level that can be compared is (+1/−1): HSE06 and DD-RSH-CAM put it 88% and 85% of the way up their gaps, and differ by 3% of the gap. Levels that aren't settled in r²SCAN are left out of this comparison, and may differ more. These results aren't independent: the hybrids start from r²SCAN's structures and spins, or from each other's, and try no other charge, and r²SCAN takes HSE06's band edges.", "formation_energy_from_the_elements_in_mid_gap": {"about": "The guest comes from its element at 0 K, and any atom that it replaces returns to its own, so no compound limits their chemical potentials. The Fermi level is in the middle of HSE06's gap, and each method has its own lowest charge there. The elements have r²SCAN's structures and magnetic orders in each method, but for weak moments and moves worth under 0.05 eV, and any change that r²SCAN found in a larger supercell is added in each. Unless it's noted otherwise, the r²SCAN and rev-vdW-DF2 values are VASP's, shifted by our DFT code's difference from it on single points in r²SCAN. The HSE06 value comes from the same code and supercells as its levels, with no dispersion forces. The rev-vdW-DF2 value comes from single points in VASP on r²SCAN's structures and spins, at each charge within 0.5 eV of the lowest in r²SCAN. HSE06's and rev-vdW-DF2's formation energies haven't been checked against measurements.", "r²SCAN": {"program": "VASP, shifted towards our DFT code", "charge": 1, "energy_eV": 3.99}, "HSE06": {"no_value": "It isn't settled in this method."}, "rev-vdW-DF2": {"program": "VASP, shifted towards our DFT code", "charge": 1, "energy_eV": 4.05}, "agreement": {"on_the_sign": "they agree", "spread_eV": 0.06, "spread_as_percent_of_the_mean_size": 1}}, "explaining_quantities": {"about": "These are for the first supercell, and the charges that came out stable, except those whose energy is only an estimate. Each functional relaxes from the last one's structure, and stops once it's predicted to gain under 8 meV more (16 in r²SCAN, after its first step), so distances may be a few hundredths of an Å off its own minimum, or still the last one's. One k-point can split bonds that should be equal, by as much as 6% for a soft centre in a narrow gap, and so a splitting of that size doesn't show a real distortion. A guest's move off its site may be false too. Orbitals are Kohn–Sham ones at the supercell's one k-point, which misses the band edges, and count from that functional's own valence-band top with no correction for the cell's charge, so they aren't transition levels. The nearest atoms needn't all be bonded.", "host_band_edges_on_r²SCAN's_structure_with_the_mean_potentials_aligned": {"r²SCAN": {"valence_band_top_eV": 0.0, "conduction_band_bottom_eV": 4.52}, "HSE06": {"valence_band_top_eV": -0.75, "conduction_band_bottom_eV": 4.7}}, "host_static_permittivity_in_r²SCAN_principal_values": [12.7, 12.7, 12.7], "r²SCAN": {"moments_and_shares": "within VASP's atomic spheres", "nearest_atoms_of_the_replaced_atom_Å": {"Dy": [2.25, 2.26, 2.28, 2.34]}, "by_charge": {"+1": {"is_settled": false, "no_atom_moved_in_this_functional": true, "nearest_atoms_Å": {"Dy": [2.34, 2.36, 2.42, 2.46], "O": [2.84, 2.85, 2.86, 2.9]}, "guest_off_its_site_Å": 0.04, "largest_move_of_a_host_atom_Å": 0.13, "the_cell's_moment_μB": 0, "highest_filled_orbital": {"eV": -0.06, "percent_on_the_guest": 1}, "lowest_empty_orbital": {"eV": 4.67, "percent_on_the_guest": 0}}, "0": {"is_settled": false, "nearest_atoms_Å": {"Dy": [2.28, 2.29, 2.39, 2.43], "O": [2.79]}, "guest_off_its_site_Å": 0.17, "largest_move_of_a_host_atom_Å": 0.12, "percent_of_the_trapped_carrier_on_the_guest": 1}, "-1": {"is_settled": false, "nearest_atoms_Å": {"Dy": [2.28, 2.3, 2.35, 2.36], "O": [2.53, 2.53, 2.59, 2.59, 2.68]}, "guest_off_its_site_Å": 2.3, "largest_move_of_a_host_atom_Å": 0.21, "the_cell's_moment_μB": 0, "highest_filled_orbital": {"eV": 3.57, "percent_on_the_guest": 1}, "lowest_empty_orbital": {"eV": 4.91, "percent_on_the_guest": 0}}}}, "HSE06": {"moments_and_shares": "Hirshfeld's and Voronoi's, in our DFT code", "nearest_atoms_of_the_replaced_atom_Å": {"Dy": [2.25, 2.26, 2.28, 2.34]}, "by_charge": {"+1": {"nearest_atoms_Å": {"Dy": [2.33, 2.35, 2.4, 2.45], "O": [2.84, 2.84, 2.86, 2.88]}, "guest_off_its_site_Å": 0.02, "largest_move_of_a_host_atom_Å": 0.11, "the_cell's_moment_μB": 0, "highest_filled_orbital": {"eV": -0.06, "percent_on_the_guest": 4}, "lowest_empty_orbital": {"eV": 5.64, "percent_on_the_guest": 14}}, "-1": {"nearest_atoms_Å": {"Dy": [2.28, 2.29, 2.33, 2.36], "O": [2.53, 2.53, 2.58, 2.58, 2.67]}, "guest_off_its_site_Å": 2.31, "largest_move_of_a_host_atom_Å": 0.21, "the_cell's_moment_μB": 0, "highest_filled_orbital": {"eV": 3.97, "percent_on_the_guest": 7}, "lowest_empty_orbital": {"eV": 5.85, "percent_on_the_guest": 2}}}}, "DD-RSH-CAM": {"moments_and_shares": "Hirshfeld's and Voronoi's, in our DFT code", "nearest_atoms_of_the_replaced_atom_Å": {"Dy": [2.25, 2.26, 2.28, 2.34]}, "by_charge": {"+1": {"nearest_atoms_Å": {"Dy": [2.32, 2.34, 2.39, 2.46], "O": [2.84, 2.85, 2.88, 2.89]}, "guest_off_its_site_Å": 0.03, "largest_move_of_a_host_atom_Å": 0.11, "the_cell's_moment_μB": 0, "highest_filled_orbital": {"eV": -0.05, "percent_on_the_guest": 7}, "lowest_empty_orbital": {"eV": 6.92, "percent_on_the_guest": 15}}, "-1": {"nearest_atoms_Å": {"Dy": [2.29, 2.3, 2.34, 2.36], "O": [2.53, 2.53, 2.58, 2.59, 2.67]}, "guest_off_its_site_Å": 2.32, "largest_move_of_a_host_atom_Å": 0.2, "the_cell's_moment_μB": 0, "highest_filled_orbital": {"eV": 4.51, "percent_on_the_guest": 8}, "lowest_empty_orbital": {"eV": 7.17, "percent_on_the_guest": 2}}}}}, "structure": {"host": {"relaxed_in": "r²SCAN", "relaxed_by": "VASP 6.6.1", "cell": {"a": 10.599}, "sites": [["Dy", "8a", 0, 0, 0], ["Dy", "24d", 0.2823, 0, 0.25], ["O", "48e", 0.0986, 0.1412, 0.6295]], "starting_structure": "a calculated one from the Materials Project"}, "defect_in_r²SCAN": {"supercell_vectors_Å": [[0.0, 0.0, -10.599], [0.0, 10.599, 0.0], [10.599, 0.0, 0.0]], "the_16_nearest_atoms_from_the_guest_by_charge_Å": {"+1, not settled": [["Dy", -1.09, 1.18, 1.7], ["Dy", 1.7, 0.81, -1.43], ["Dy", -1.09, -1.62, -1.43], ["Dy", 1.32, -1.59, 1.34], ["O", 0.34, -0.48, -2.78], ["O", 0.45, -0.15, 2.81], ["O", 2.82, -0.46, 0.12], ["O", 0.45, -2.85, -0.31], ["O", -2.05, 2.24, 0.02], ["O", 0.46, 2.4, -2.4], ["O", -2.42, -0.47, 2.45], ["O", -2.53, -0.18, -2.4], ["O", -2.41, -2.57, 0.13], ["O", 2.77, 2.41, -0.32], ["O", 0.32, 2.74, 2.45], ["Dy", -1.04, 1.12, -3.66]], "0, not settled": [["Dy", -0.88, 1.36, 1.6], ["Dy", -0.98, -1.47, -1.46], ["Dy", 1.41, -1.42, 1.29], ["Dy", 1.74, 1.0, -1.38], ["O", 0.57, -2.71, -0.35], ["O", 0.44, -0.33, -2.8], ["O", 0.57, 0.01, 2.8], ["O", 2.94, -0.33, 0.09], ["O", -2.0, 2.39, -0.02], ["O", -2.29, -0.33, 2.39], ["O", -2.31, -2.44, 0.09], ["O", -2.43, -0.03, -2.44], ["O", 0.59, 2.54, -2.49], ["O", 0.12, -2.88, 2.55], ["O", 0.44, 2.94, 2.51], ["O", 2.98, 2.55, -0.41]], "-1, not settled": [["Dy", -1.38, -1.03, 1.49], ["Dy", 1.19, -1.37, -1.41], ["Dy", -1.32, 1.41, -1.32], ["Dy", 1.49, 1.44, 1.13], ["O", 2.49, 0.16, -0.44], ["O", -0.06, 0.54, 2.48], ["O", -2.58, 0.05, -0.03], ["O", 0.09, 0.15, -2.59], ["O", -0.05, 2.68, 0.08], ["O", 0.07, -2.37, 2.76], ["O", 2.46, -2.71, 0.06], ["O", 2.81, 0.02, 2.47], ["O", -0.07, -2.72, -2.9], ["O", -2.79, 0.48, -2.91], ["O", -2.93, 0.17, 2.81], ["Dy", 0.88, -3.79, 1.21]]}}}, "notes": {"on all the methods": ["Charges from +1 to −1 were calculated, in a supercell of 80 atoms whose images lie 10.6 Å apart. There, at one mean-value k-point, away from Γ, VASP relaxed 40 defect structures with PBEsol, and then, with r²SCAN, the best at each charge that the defect held. A relaxation stops, often at its first step in the second functional, once it is predicted to gain under 4 meV more in the first or 8 meV in the second (16 after its first step), and that gain is counted. One that runs out of steps may have up to 50 meV left. The size correction (after Kumagai and Oba) uses a static permittivity of 12.7. Of the structures in PBEsol, 20 began from random distortions, at charges of +1, 0 and −1. Where PBEsol left other forms near the best there, the lowest few were relaxed in r²SCAN too. Last, three in PBEsol began from the best structure of a nearby charge. That stage found no clearly lower state that is counted. Since the first supercell's size can decide between close structures, one more of them, at a charge of −1, was relaxed in r²SCAN in a larger one too. No clearly lower state came of that.", "At a charge of −1 it has moved so far that it is really an interstitial beside a vacancy.", "Only the nearest neighbours are listed, so longer bonds may be left out.", "Every value leaves out spin–orbit coupling, which in r²SCAN narrows the host's gap by 0.02 eV (0%).", "The host was relaxed with its symmetry kept. On a coarser k-mesh that both codes took, VASP's gap with the supercell's PAW files differs from our DFT code's in HSE06 by +0.041 eV (+0.7%), and in DD-RSH-CAM by +0.044 eV (+0.7%). The conduction-band bottom is set by our DFT code's gap, so depths below it from VASP's cells would change by as much against VASP's own.", "DD-RSH-CAM's share of exact exchange comes from the electronic permittivity in r²SCAN, and wasn't made self-consistent. Fitted to the screening in the random-phase approximation on r²SCAN's bands, its inverse range is 1.41 Å⁻¹.", "The search can still miss a lower structure. In 91 settled defects of a random sample, twelve further random starting structures at each charge that they held lowered the least energy at some Fermi level by over 0.1 eV in 11, in r²SCAN's first supercell. The median of those falls was 0.4 eV (17% of the gap), and the largest 1.9 eV. Counting unstable charges too, 27 of 424 states fell by over 0.1 eV. This record's values include no such further random structures.", "Our DFT code ran the hybrids, and any G₀W₀, on VASP's lattice, where its own r²SCAN has this crystal under a pressure of 3.3 GPa. ", "To scale any error here, 0.1 eV is 1.8% of this crystal's gap in HSE06. The tests and other runs of ours that the methods' notes cite mostly used earlier builds of the programs."], "on r²SCAN": ["Aligned by the mean electrostatic potential, HSE06's valence-band top lies 0.75 eV below r²SCAN's, and its conduction-band bottom 0.18 eV above r²SCAN's, whose gap is 4.52 eV with the supercell's settings. The 4f electrons of Dy are held in the core, so any band edge, level or trapping that they would bring is left out. Unless it is said below, a deep level stays put while those edges move, so its depth changes by that edge's shift.", "With r²SCAN, VASP also relaxed the states that are stable or nearly so in a larger supercell, of 160 atoms whose images lie 15.0 Å apart, and corrected them likewise. That changed their energies by 0.00 eV at +1, +0.01 eV at 0, −0.01 eV at 0 with the electron trapped and 0.00 eV at −1. The results include those changes, while the structures and the relaxation that follows a capture are the first cell's. Any other charge takes the change of the nearest one that was repeated without a trapped carrier. Counting from the valence-band top, the first cell alone gave (+1/0) at 4.62 eV; (0/−1) unsettled at 5.18 eV. Not all of that is settled.", "The charges' crossing (+1/−1) lies 4.90 eV above the valence-band top.", "At a charge of +1, it has 4 Dy at 2.34 to 2.46 Å and 2 O at 2.85 Å, where O had 4 Dy at 2.25 to 2.34 Å and 2 O at 2.92 Å. At a charge of −1, it has 4 Dy at 2.28 to 2.36 Å and 5 O at 2.53 to 2.68 Å, where O had 4 Dy at 2.25 to 2.34 Å (of which 2 Dy are now 4.08 to 4.32 Å away), and lies 2.3 Å off the site. At a charge of 0 the defect has the localised electron. It is shared by two Dy, which close from 4.21 to 3.98 Å and hold 25% and 19% of its orbital.", "The following capture's numbers are only for information, and aren't settled, since the energy of one of its two charges isn't. At a charge of 0 the defect can capture a hole from the valence-band top, which frees 4.61 eV. The atoms then move, by 3.2 amu^½ Å in mass-weighted distance, and give 1.03 eV to phonons, so the emission peaks at 3.58 eV. Of that relaxation, 0.32 eV is the correction for the cell's size, mostly for the ions' polarisation beyond it. The motion and its forces are only those within the cell. By the forces that set off that motion, the phonons' mean energy is 57 meV, and so the Huang–Rhys factor is 18. That makes the band 0.57 eV wide at half its height in the cold, and 0.64 eV at 300 K. The two states' parabolas cross 3.1 eV up, which is the classical barrier to capture without light. Any error in HSE06's gap passes into these energies.", "At a charge of 0 the electron is loosely trapped. In our tests such ones came out up to 1.1 eV deeper than in HSE06, so that charge's energy and levels aren't settled.", "These numbers aren't settled, and are only for information. The charges that came out stable are +1, 0 and −1. With the Fermi level at the valence-band top, the formation energy came out at 0.73 eV at a charge of 0. A localised carrier's energy is from an orbital of the distorted cell without it, and moves with its band edge from r²SCAN to HSE06. Counted from the valence-band top, the runs put the level (+1/0) at 4.61 eV and the level (0/−1) at 5.19 eV.", "H₂ and O₂ are taken as no richer than at 1000 K and 1 bar, and all else is at 0 K. With the Fermi level less than 3.88 eV above the valence-band top its energy is below zero, so it would form until it had pushed the Fermi level back.", "HSE06 often makes so wide a gap too narrow, by a few tenths of an eV or, in the widest, by over 2 eV, so levels may lie further from one edge or both than is given, and one just inside the true gap may be missed. The edges' error also passes into the formation energies of charged states, and of those with a shallow or localised carrier.", "The chemical potentials rest on energies at 0 K in r²SCAN, by our DFT code, of the elements, the host and any competing phases, each relaxed within its symmetry and searched for lower magnetic states in small cells. Those phases were picked from lists of known and predicted crystals by earlier calculations and learned potentials' estimates, so one may have been missed. Unmeasured cells that seem to be only the host with a little of the guest weren't counted.", "In our DFT code's runs too the 4f electrons of Dy were held in the core, which can put a potential that is counted from the metal some tenths of an eV off."], "on HSE06": ["Our DFT code then relaxed the perfect cell and five of the defect's structures in HSE06, on the same lattice. The perfect cell's atoms hardly moved. The valence-band top and the gap of 5.46 eV are HSE06's by our DFT code for the crystal's own cell, whose atoms were relaxed likewise, but on a k-mesh and with its symmetry kept. That widened the gap by 0.01 eV. The 4f electrons of Dy are held in the core, so any band edge, level or trapping that they would bring is left out.", "At each structure's end our DFT code searched for a lower electronic state, with the net spin free. The atoms were held in that search, so it can miss a state that is lower only once they have moved. For the states that count it found none more than 0.03 eV lower.", "With r²SCAN, VASP also relaxed the states that are stable or nearly so in a larger supercell, of 160 atoms whose images lie 15.0 Å apart, and corrected them likewise. That changed their energies by 0.00 eV at +1, −0.01 eV at 0 and 0.00 eV at −1. HSE06 wasn't run in that cell, and its energies at those charges are given the same changes. Any other charge takes the change of the nearest one that was repeated without a trapped carrier. Where its own electron is spread and not trapped, that state takes the change of the one without it.", "As the Fermi level rises through the gap, the defect's charge goes from +1 to −1. (+1/−1) lies 4.83 eV above the valence-band top and 0.64 eV below the conduction-band bottom. It takes more than one electron at once, but there the charge 0 lies 0.03 eV higher, so near that a negative U isn't shown.", "Counting from the valence-band top, the study from r²SCAN's energies, in HSE06's gap of 5.45 eV on r²SCAN's structure, has (+1/0) at 4.61 eV; (0/−1) unsettled at 5.19 eV. That study's energy at a charge of 0 isn't plain r²SCAN's, whose self-interaction tends to spread a carrier. The trapped electron's energy is taken from its orbital, as calculated in the same structure without that carrier. Not all of that study's levels are settled.", "At a charge of +1, it has 4 Dy at 2.33 to 2.45 Å and 2 O at 2.84 Å, where O had 4 Dy at 2.25 to 2.34 Å and 2 O at 2.93 Å. At a charge of −1, it has 4 Dy at 2.28 to 2.36 Å and 5 O at 2.53 to 2.67 Å, where O had 4 Dy at 2.25 to 2.34 Å (of which 2 Dy are now 4.09 to 4.31 Å away), and lies 2.3 Å off the site.", "The defect's own relaxation in HSE06 gained 0.01 eV at +1, 0.01 eV at 0 and 0.01 eV at −1. With self-interaction taken out, the study in r²SCAN traps an electron 0.84 eV from the conduction-band bottom, at a charge of 0. Methods can differ by half an eV or more on such a carrier, even on one structure.", "The following capture's numbers are only for information, and aren't settled, since one of its two states isn't counted as stable. At a charge of −1 the defect can capture a hole from the valence-band top, which frees 4.80 eV. The atoms then rearrange, by 3.5 amu^½ Å in mass-weighted distance, and give 0.90 eV to phonons, so the emission peaks at 3.90 eV. Of that relaxation, 0.32 eV is the correction for the cell's size, mostly for the ions' polarisation beyond it. The motion and its forces are only those within the cell. An atom moves by 1.5 Å or more, even to the nearest copy of the final structure. Any error in HSE06's gap passes into these energies. So this capture's relaxation probably includes a step from one well to another, which one pair of parabolas doesn't describe, and no phonon energy, Huang–Rhys factor, barrier or width is given. This capture is at the level (0/−1), 4.80 eV above the valence-band top and 0.67 eV below the conduction-band bottom. That isn't among the levels above, since the state at a charge of 0 misses being stable by 0.03 eV where it comes nearest. In that state, with one unpaired electron and 66% of the atoms' spin on four Dy, it has 4 Dy at 2.29 to 2.41 Å and 1 O at 2.77 Å, where O had 4 Dy at 2.25 to 2.34 Å and 1 O at 2.93 Å.", "HSE06 often makes so wide a gap too narrow, by a few tenths of an eV or, in the widest, by over 2 eV, so levels may lie further from one edge or both than is given, and one just inside the true gap may be missed."], "on DD-RSH-CAM": ["Our DFT code then relaxed the perfect cell and five of the defect's structures in DD-RSH-CAM, on the same lattice. The perfect cell's atoms hardly moved. The valence-band top and the gap of 6.73 eV are DD-RSH-CAM's by our DFT code for the crystal's own cell, whose atoms were relaxed likewise, but on a k-mesh and with its symmetry kept. That narrowed the gap by 0.01 eV. The 4f electrons of Dy are held in the core, so any band edge, level or trapping that they would bring is left out. DD-RSH-CAM's share of exact exchange falls from 100% at short range to 25% at long range, which is the inverse of the crystal's electronic permittivity, and is half way between at 0.3 Å.", "At each structure's end our DFT code searched for a lower electronic state, with the net spin free. The atoms were held in that search, so it can miss a state that is lower only once they have moved. For the states that count it found none more than 0.03 eV lower.", "With r²SCAN, VASP also relaxed the states that are stable or nearly so in a larger supercell, of 160 atoms whose images lie 15.0 Å apart, and corrected them likewise. That changed their energies by 0.00 eV at +1, −0.01 eV at 0 and 0.00 eV at −1. DD-RSH-CAM wasn't run in that cell, and its energies at those charges are given the same changes. Any other charge takes the change of the nearest one that was repeated without a trapped carrier. Where its own electron is spread and not trapped, that state takes the change of the one without it.", "As the Fermi level rises through the gap, the defect's charge goes from +1 to −1. (+1/−1) lies 5.75 eV above the valence-band top and 0.98 eV below the conduction-band bottom. It takes more than one electron at once, but there the charge 0 lies 0.03 eV higher, so near that a negative U isn't shown.", "Counting from the valence-band top, the study from r²SCAN's energies, in HSE06's gap of 5.5 eV, has (+1/0) at 4.61 eV; (0/−1) unsettled at 5.19 eV. That puts (+1/0) 0.84 eV below HSE06's conduction-band bottom. That study's energy at a charge of 0 isn't plain r²SCAN's, whose self-interaction tends to spread a carrier. The trapped electron's energy is taken from its orbital, as calculated in the same structure without that carrier. Not all of that study's levels are settled.", "At a charge of +1, it has 4 Dy at 2.32 to 2.46 Å, where O had 4 Dy at 2.25 to 2.34 Å. At a charge of −1, it has 4 Dy at 2.29 to 2.36 Å and 5 O at 2.53 to 2.67 Å, where O had 4 Dy at 2.25 to 2.34 Å (of which 2 Dy are now 4.10 to 4.33 Å away), and lies 2.3 Å off the site.", "The defect's own relaxation in DD-RSH-CAM gained 0.00 eV at +1, 0.01 eV at 0 and 0.01 eV at −1. With self-interaction taken out, the study in r²SCAN traps an electron 0.84 eV from the conduction-band bottom, at a charge of 0. Methods can differ by half an eV or more on such a carrier, even on one structure.", "The following capture's numbers are only for information, and aren't settled, since one of its two states isn't counted as stable. At a charge of −1 the defect can capture a hole from the valence-band top, which frees 5.72 eV. The atoms then rearrange, by 3.4 amu^½ Å in mass-weighted distance, and give 0.91 eV to phonons, so the emission peaks at 4.81 eV. Of that relaxation, 0.33 eV is the correction for the cell's size, mostly for the ions' polarisation beyond it. The motion and its forces are only those within the cell. An atom moves by 1.5 Å or more, even to the nearest copy of the final structure. Any error in DD-RSH-CAM's gap passes into these energies. So this capture's relaxation probably includes a step from one well to another, which one pair of parabolas doesn't describe, and no phonon energy, Huang–Rhys factor, barrier or width is given. This capture is at the level (0/−1), 5.72 eV above the valence-band top and 1.01 eV below the conduction-band bottom. That isn't among the levels above, since the state at a charge of 0 misses being stable by 0.03 eV where it comes nearest. In that state, with one unpaired electron and 67% of the atoms' spin on four Dy, it has 4 Dy at 2.29 to 2.42 Å and 1 O at 2.77 Å, where O had 4 Dy at 2.25 to 2.34 Å and 1 O at 2.92 Å.", "In our tests on oxides of Zn, Cd or main-group metals, DD-RSH-CAM's gap was usually wider than the measured one, in nine of them by 0.7 eV on average. So this gap may be too wide, and levels may lie nearer one edge or both than is given."]}, "run_times": ["HSE06 single point, with a search for lower states, in our DFT code, 2 runs (80 atoms): 390 to 1,129 s each on 8 vCPUs (AMD EPYC, Intel Xeon).", "HSE06 relaxation, with a search for lower states, in our DFT code, 6 runs (80 atoms): 262 to 3,273 s each on 8 vCPUs (AMD EPYC, Intel Xeon).", "HSE06 band edges of the host in our DFT code (40 atoms): 62 s on 16 vCPUs (AMD EPYC).", "HSE06 relaxation of the host's own cell in our DFT code (40 atoms): 125 s on 8 vCPUs (AMD EPYC).", "HSE06 band edges of the host in our DFT code (40 atoms): 200 s on 8 vCPUs (Intel Xeon).", "DD-RSH-CAM single point, with a search for lower states, in our DFT code, 2 runs (80 atoms): 574 to 1,325 s each on 8 vCPUs (AMD EPYC).", "DD-RSH-CAM relaxation, with a search for lower states, in our DFT code, 6 runs (80 atoms): 232 to 3,944 s each on 8 vCPUs (AMD EPYC, Intel Xeon).", "DD-RSH-CAM band edges of the host in our DFT code (40 atoms): 78 s on 16 vCPUs (AMD EPYC).", "DD-RSH-CAM relaxation of the host's own cell in our DFT code (40 atoms): 244 s on 8 vCPUs (AMD EPYC).", "DD-RSH-CAM band edges of the host in our DFT code (40 atoms): 572 s on 8 vCPUs (Intel Xeon).", "HSE06 single point of a reference in our DFT code, 2 runs (2 atoms): 5 to 10 s each on 8 vCPUs (AMD EPYC).", "r²SCAN single point, with a search for lower states, in our DFT code, 4 runs (80 atoms): 59 to 459 s each on 8 vCPUs (AMD EPYC, Intel Xeon).", "r²SCAN single point of a reference in our DFT code, 2 runs (2 atoms): 4 to 9 s each on 8 vCPUs (AMD EPYC)."]}